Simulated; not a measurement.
{"formula": "CsCuPuTe3", "space_group": "Cmcm", "property": "Bader charges", "method": {"name": "r²SCAN+rVV10, with Bader's analysis of the density", "program": "our DFT code", "known_error": "In our tests on over 100 crystals, our DFT code's and VASP's mean charges of an element differed by 0.01 e in the median, and by about 0.3 e at most, in perchlorates, where our DFT code's match a calculation with all the electrons."}, "notes": ["Sites are numbered by element in the order of the structure's list, and are given only where an element's atoms differ by 0.05 e or more.", "A Bader charge is not an oxidation state: in a salt it's usually smaller, and in an alloy it also counts how the atoms share the space.", "Our own script averages the atoms' charges, and gives any maximum of the density on a bond between two like atoms of a non-metal or metalloid to those atoms.", "The values leave out spin–orbit coupling.", "The remaining notes are on the crystal's structure and ground state.", "A partly filled 5f shell has several states in r²SCAN, and a calculation can end in one that is up to 0.1 eV per atom above the lowest, with another gap and another ranking of the magnetic orders.", "The ground state's band edges weren't searched for again with spin–orbit coupling, so its gap with that may be too wide. The ground state's two gaps alone don't show whether spin–orbit coupling has inverted the bands.", "r²SCAN+rVV10 can choose the wrong magnetic order, or give one to a crystal that really has none."], "caution": "The crystal's structure or ground state is in some doubt; see the notes after the results.", "structure": {"cell": {"a": 4.388, "b": 16.599, "c": 11.419}, "sites": [["Cs", "4c", 0, 0.2574, 0.25], ["Cu", "4c", 0, 0.5346, 0.25], ["Pu", "4a", 0, 0, 0], ["Te", "4c", 0, 0.9425, 0.25], ["Te", "8f", 0, 0.3788, 0.5603]], "relaxed_in": "r²SCAN+rVV10", "starting_structure": "a calculated one from the Alexandria database"}, "values": {"mean_charges_e": {"Cs": 0.78, "Cu": 0.19, "Pu": 1.6, "Te": -0.86}, "charges_of_unlike_sites_e": {"Te1": -0.82, "Te2": -0.88}, "mean_basin_volumes_Å3": {"Cs": 38.5, "Cu": 16.5, "Pu": 21.5, "Te": 43.8}}, "ground_state": {"method": "r²SCAN+rVV10", "program": "our DFT code", "energy_above_hull_meV_per_atom": 0, "magnetic_order": "antiferromagnetic"}, "notes_on_the_results": {"notes": ["The remaining notes are on the crystal's structure and ground state.", "The ground state's moments on plutonium are the spins alone, without the orbital moments that spin–orbit coupling brings. The real moments on plutonium, and their order, may be quite different, or they may vanish.", "In r²SCAN+rVV10, a gap as narrow as this crystal's is often half the real one, or less."]}, "run_times": {"this_property": ["Our DFT code, r²SCAN+rVV10 single point with Bader charges (24 atoms, 60 k-points, spin-polarised): 2.9 min on 16 vCPUs (Intel Xeon)."]}}